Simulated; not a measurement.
{"formula": "BaZnSi", "space_group": "P6_3/mmc", "property": "Raman spectrum", "method": {"name": "harmonic modes at Γ, from force constants by perturbation theory in r²SCAN", "program": "The DFT code, with our own scripts for the modes and their symmetries", "known_error": "In our tests on 8 metals, half of 23 measured Raman lines were met within 2.1%, but three were 13 to 15% off."}, "notes": ["Only a few kinds of bond are examined in naming a mode's motion, so it may also stretch others.", "The lines' areas aren't calculated.", "The k-points can move a metal's low modes far: in our tests a denser mesh raised one by half in one metal, and made a large imaginary one real in another."], "caution": "Some of these results are doubtful; see the notes after them.", "values": {"lines_allowed_by_symmetry": 2, "strongest_line_cm-1": null, "strongest_line_percent_of_area": null, "strongest_line_efficiency_1e-9_per_cm_per_sr": null, "total_efficiency_1e-9_per_cm_per_sr": null, "lines": [{"frequency_cm-1": 80, "symmetry": "E2g", "kinetic_energy_and_motion": "Zn 78%, Si 22%"}, {"frequency_cm-1": 259, "symmetry": "E2g", "kinetic_energy_and_motion": "Si 78%, Zn 22%; stretches Zn–Si"}], "optical_modes_by_where_symmetry_allows_them": {"Raman": "2E2g", "infrared": "2A2u + 2E1u", "neither Raman nor infrared": "2B1g + B2u + E2u"}}, "structure": {"cell": {"a": 4.351, "c": 9.844}, "sites": [["Ba", "2a", 0, 0, 0], ["Zn", "2c", "1/3", "2/3", 0.25], ["Si", "2d", "1/3", "2/3", 0.75]], "relaxed_in": "r²SCAN", "starting_structure": "a measured one from the Crystallography Open Database"}, "ground_state": {"method": "r²SCAN", "program": "dft", "energy_above_hull_meV_per_atom": 0, "magnetic_order": "none"}, "notes_on_the_results": {"notes": ["In r²SCAN the crystal has no gap, so any laser would be in resonance.", "A separate calculation of its harmonic spectrum, by frozen waves, found no imaginary mode at its own wavevectors."]}, "run_times": {"this_property": ["r²SCAN DFPT Γ-point phonons with their ground state (6 atoms, 720 k-points): 3.2 min on 16 vCPUs (Intel Xeon)."]}}